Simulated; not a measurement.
{"formula": "AgIn2Po3I", "space_group": "Cm", "property": "band gap", "method": {"name": "HSE06, without phonons or spin–orbit coupling, but for the values that name the coupling", "program": "dft", "known_error": "We have no test against measurement on compounds of Po or At, and in our tests on 56 of Tl, Pb or Bi, HSE06 without spin–orbit coupling missed the measured gap by 0.5 eV on average, and was usually too wide."}, "notes": ["The change that spin–orbit coupling makes to the gap is from HSE06 made self-consistent with it.", "In our tests on 16 gaps under 4 eV, HSE06 with the coupling was 0.2 eV narrower than measured on average, and it can be 1 eV narrower in an ionic crystal.", "The remaining notes are on the crystal's structure and ground state.", "Nearly all the compounds of Po from which the hull is built are copies of like elements' compounds, so a missing competing phase is likelier than usual."], "caution": "Some of these results are doubtful; see the notes after them.", "values": {"band_gap_eV": 0.58, "gap_type": "direct", "valence_top_at": "Γ", "conduction_bottom_at": "Γ", "least_direct_gap_eV": 0.58, "band_gap_with_spin_orbit_eV": 0.0}, "structure": {"cell": {"a": 14.958, "b": 4.553, "c": 8.01, "beta": 100.96}, "sites": [["Ag", "2a", 0, 0, 0], ["In", "2a", 0.2445, 0, 0.6882], ["In", "2a", 0.4842, 0, 0.4591], ["Po", "2a", 0.4383, 0, 0.7922], ["Po", "2a", 0.6806, 0, 0.467], ["Po", "2a", 0.9032, 0, 0.2662], ["I", "2a", 0.1902, 0, 0.0052]], "relaxed_in": "r²SCAN+rVV10", "starting_structure": "a guess, made by putting other elements into another crystal's structure, with its cell estimated from like compounds, by learned potentials and a fit to DFT's volumes"}, "ground_state": {"method": "r²SCAN+rVV10", "program": "dft", "energy_above_hull_meV_per_atom": 41, "band_gap_eV": 0.26, "band_gap_with_spin_orbit_eV": 0.0, "magnetic_order": "none"}, "notes_on_the_results": {"notes": ["With the coupling, any gap is under 0.05 eV."]}, "run_times": {"this_property": ["HSE06 single point with band energies, 6 runs (7 atoms): from 24 s (16 k-points, bands at 2 k-points) to 58 s (72 k-points, bands at 5 k-points) on 16 vCPUs (Intel Xeon), summing to 4.4 min.", "HSE06 single point, 3 runs (7 atoms): from 17 s (36 k-points) to 44 s (72 k-points) on 16 vCPUs, summing to 80 s.", "HSE06+SOC single point with band energies, 4 runs (7 atoms, 36 k-points): from 3.8 min (bands at 2 k-points) to 8.8 min (bands at 11 k-points) on 32 vCPUs (AMD EPYC), summing to 30 min.", "Together these used 17 vCPU-hours."]}}